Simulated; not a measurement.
{"property": "XPS core-level shifts at a defect", "host": "wurtzite GaN", "formula": "GaN", "space_group": "P6_3mc", "defect": "F on a site of N", "symbol": "F_N(0)", "charge": 0, "series": ["Core-level shifts of F in wurtzite GaN", "Core-level shifts of the host's atoms around a guest on a site of N in wurtzite GaN"], "method": "Every value is calculated by DFT, and not measured, in the plane-wave PAW program VASP 6.6.1. The cell has 156 sites, on a lattice from r²SCAN in our DFT code, with one mean-value k-point, a cutoff of 410 eV, a finer grid for the density than usual and the PAW files F, Ga_d_GW and N. The start is the lowest state of this charge in an earlier search of many sites, shapes and spins, in r²SCAN and HSE06. Its relaxation is in the meta-GGA r²SCAN, as a closed shell. That state's bonds, charges and core levels are used to choose at most three atoms, within 5.5 Å of the defect. On that structure, r²SCAN, the screened hybrid HSE06 and the GGA PBEsol give each one's binding energy as the difference of two total energies (ΔSCF), without and with a whole core hole. Its electron leaves the cell, the valence electrons relax, and the atoms and the other core electrons are held. The hole has no spin, and there is no spin–orbit coupling. Such an energy holds a constant of the PAW file, so only its shift is given, from a reference in the same supercell. Our own code aligns each cell with the perfect one by its far atoms' core levels, and takes out the potential of a charged defect's images, as Kumagai and Oba's point charges (Phys. Rev. B 89, 195205) in the crystal's calculated static permittivity. Bader charges are from critic2, with the smooth valence density summed in the whole density's basins, so they can differ from all-electron ones. The warm-ups start from neutral atoms' density, which in a charged cell draws a harmless warning from VASP's mixer (BRMIX).", "definitions": "A positive shift is to a higher binding energy. It's that between two peaks of one sample, with one Fermi level, in the limit of few defects. A defect that moves the Fermi level also moves all the peaks together, which isn't counted. A charged defect's own potential is counted, with no screening by free carriers or by a nearby defect of the other sign. The initial-state part is from the Kohn–Sham core level in the ground state, and the screening part is the rest, which is negative where the electrons screen the hole better than at the reference. The final state is the one that an SCF with a closed shell reached, and there are no satellites, widths or intensities. Few atoms lie beside a dilute defect, so a shift doesn't show that its peak could be seen. A small v is a vacancy.", "lab_check": "This method missed its lab check, whose mark was a mean miss of 25%. On 36 shifts of a host's atom with one or two known bonds changed, r²SCAN's mean miss was 0.63 eV, or 56% of the measured shifts' mean size (59% in HSE06 and 52% in PBEsol). Of the 34 that were measured at 0.3 eV or more, it gave 33 the right sign and 1 almost no shift, but it gave the smaller shift of Si–H in silicon the wrong sign. All are lines of O, C, Si, Ge or As, so no metal's line was checked, and none was measured at a lone defect in a bulk crystal. They are of the same bond at a surface, at an interface or in a film, where its strain, screening and charge differ. Our shift was too large in 13 of the 14 where our defect was charged (mostly O–H), and too small in 15 of the 22 where it was neutral. On 6 shifts between two forms of a guest, mostly in heavily doped or implanted samples, r²SCAN's mean miss was 2.55 eV (89%), with every sign right. Most of that miss is from two shifts in SiO₂ between forms of opposite charge, which it made about 2.5 times too large.", "known_error": "In our tests in r²SCAN, a cell about twice as large moved 35 shifts at 16 charged defects by a mean 0.02 eV (1.5% of their mean size) and at most 0.08, and 12 shifts at 6 neutral ones by a mean 0.04 eV (6%) and at most 0.15, at a deep defect in silicon. A cutoff of 600 eV with harder PAW files for the light elements moved 20 shifts by a mean 0.01 eV (0.7%). Like atoms' core levels in the perfect cells differ by up to 0.04 eV, and mostly by under 0.01, so a shift of under 0.1 eV means little. Searching 61 defects again, with three times the random moves, found a lower state at 7 of their 183 stable charges (4%).", "lines": [{"line": "F 1s", "atom": "F1", "which": "the defect's own F", "neighbours_in_r²SCAN": "3 Ga at 1.92 to 2.26 Å", "Bader_charge_in_r²SCAN_e": -0.85, "against": "the line of F_N(+2) in the same crystal", "shift_eV": {"r²SCAN": -1.8, "HSE06": -1.89, "PBEsol": -1.68}, "agreement_between_methods": "The three methods agree on the sign. They span 0.21 eV, or 12% of their mean size.", "parts_in_r²SCAN_eV": {"initial_state": -2.03, "screening": 0.23}, "alignment_and_images_included_in_r²SCAN_eV": -0.65, "reference_sites_in_r²SCAN": [{"neighbours": "4 Ga at 2.19 to 2.28 Å", "Bader_charge_e": -0.83}]}, {"line": "Ga 2p", "atom": "Ga8", "which": "the Ga whose bonds the defect changes most, or one of several such, which is on or near a site of its own, 2.8 Å from the nearest part of the defect", "neighbours_in_r²SCAN": "3 N at 1.99 to 2.06 Å", "Bader_charge_in_r²SCAN_e": 0.99, "against": "the line of Ga in the perfect crystal", "shift_eV": {"r²SCAN": -0.62, "HSE06": -0.61, "PBEsol": -0.55}, "agreement_between_methods": "The three methods agree on the sign. They span 0.07 eV, or 12% of their mean size.", "parts_in_r²SCAN_eV": {"initial_state": -0.23, "screening": -0.39}, "alignment_and_images_included_in_r²SCAN_eV": 0.01, "reference_sites_in_r²SCAN": [{"neighbours": "4 N at 1.95 Å", "Bader_charge_e": 1.61}]}, {"line": "N 1s", "atom": "N16", "which": "of the N at and around the defect, the one with the largest initial-state shift, which is on or near a site of its own, 3.4 Å from the nearest part of the defect", "neighbours_in_r²SCAN": "4 Ga at 1.91 to 1.97 Å", "Bader_charge_in_r²SCAN_e": -1.6, "against": "the line of N in the perfect crystal", "shift_eV": {"r²SCAN": 0.25, "HSE06": 0.25, "PBEsol": 0.23}, "agreement_between_methods": "The three methods agree on the sign. They span 0.02 eV, or 8% of their mean size.", "parts_in_r²SCAN_eV": {"initial_state": 0.32, "screening": -0.07}, "alignment_and_images_included_in_r²SCAN_eV": 0.01, "reference_sites_in_r²SCAN": [{"neighbours": "4 Ga at 1.95 Å", "Bader_charge_e": -1.61}]}], "structure_in_r²SCAN": {"shape": "One F lies 0.98 Å from a 4-fold site of N, with 3 Ga at 1.92 to 2.26 Å.", "largest_force_eV_per_Å": 0.04, "triplet_above_the_closed_shell_at_this_structure_and_k_point_eV": 2.06, "nearest_and_most_shifted_atoms": {"columns": "atom, x, y and z (Å from the defect's middle), Bader charge (e), and initial-state shift (eV; F 1s, Ga 2p and N 1s) from its own site in the perfect crystal, or for one of the defect's own atoms from its reference", "rows": ["F1 0.000 0.000 0.000 -0.85 -2.03", "Ga2 0.290 -0.710 -1.765 +1.67 +0.53", "Ga3 -1.468 0.325 1.242 +1.64 +0.63", "Ga4 1.880 -0.043 1.247 +1.30 +0.08", "N5 -1.338 0.210 -2.162 -1.60 -0.03", "N6 -1.336 2.103 0.553 -1.60 -0.02", "N7 1.904 1.899 0.589 -1.59 -0.01", "Ga8 0.494 -2.408 1.247 +0.99 -0.23", "Ga9 -1.288 2.021 -1.412 +1.63 +0.08", "N10 1.941 0.174 -2.091 -1.61 +0.10", "N11 -2.879 -0.727 0.527 -1.61 +0.24", "Ga12 1.911 1.983 -1.365 +1.62 +0.03", "Ga13 0.336 2.900 1.188 +1.61 +0.02", "Ga14 -2.872 -0.735 -1.437 +1.62 +0.09", "N15 0.334 -2.583 -2.066 -1.61 +0.25", "N16 -1.262 0.181 3.138 -1.60 +0.32", "N17 1.967 -3.546 0.549 -1.61 -0.27", "N18 0.335 -2.612 3.219 -1.61 -0.29"]}, "references": {"F_N(+2)": "One F lies on a 4-fold site of N, with 4 Ga at 2.19 to 2.28 Å."}, "primitive_cell_Å": ["3.1839 0.0000 0.0000", "-1.5920 2.7574 0.0000", "0.0000 0.0000 5.1846"], "supercell_matrix": [[3, -1, 1], [-2, -3, 2], [1, -2, -2]], "nearest_image_Å": 12.6}, "run_times": ["r²SCAN relaxation in VASP, with core levels and a triplet's single point, 2 runs (156 atoms): 1,129 to 2,908 s each on 16 vCPUs (AMD EPYC).", "r²SCAN relaxation of the perfect cell in VASP, with core levels (156 atoms): 701 s on 16 vCPUs (AMD EPYC).", "r²SCAN single point in VASP, and its Bader charges in critic2, 3 runs (156 atoms): 605 to 791 s each on 16 vCPUs (AMD EPYC).", "r²SCAN single points without a core hole and with each, in VASP, from a semilocal warm-up, 4 runs (156 atoms): 970 to 2,596 s each on 16 vCPUs (AMD EPYC).", "HSE06 single point without a core hole, in VASP, from a semilocal warm-up, 3 runs (156 atoms): 2,080 to 3,532 s each on 16 vCPUs (AMD EPYC).", "HSE06 single point with a core hole, in VASP, from a semilocal warm-up, 6 runs (156 atoms): 1,786 to 3,754 s each on 16 vCPUs (AMD EPYC, Intel Xeon).", "PBEsol single points without a core hole and with each, in VASP, from a semilocal warm-up, 4 runs (156 atoms): 486 to 1,343 s each on 16 vCPUs (AMD EPYC).", "PBEsol single point without a core hole, in VASP, from a semilocal warm-up (156 atoms): 181 s on 16 vCPUs (Intel Xeon)."]}